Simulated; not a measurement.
{"formula": "ZnInGaTe4", "space_group": "I-4", "property": "band gap under pressure", "method": {"name": "r²SCAN+rVV10, from cells of slightly less and more volume with the shape and atoms relaxed, at 0 K", "program": "dft", "known_error": "In our tests of r²SCAN on nine mostly stiff crystals without moments, the gap's dE/d ln V was on average 1.0 eV from the measured one and its dE/dP 7 meV per GPa, though a soft crystal's error per GPa can be many times that."}, "notes": ["The slopes leave out spin–orbit coupling, which can change them.", "The remaining notes are on the crystal's structure and ground state.", "The gap in r²SCAN+rVV10 is typically 20 to 30% too narrow, by our tests.", "With spin–orbit coupling a gap in r²SCAN+rVV10 is usually too narrow, so it needn't be nearer the real one than the gap without."], "values": {"gap_slope_with_pressure_meV_per_GPa": null, "gap_slope_with_log_volume_eV": null, "least_direct_gap_slope_with_log_volume_eV": -2.16, "hydrostatic_bulk_modulus_GPa": 33.6}, "structure": {"cell": {"a": 6.135, "c": 11.895}, "sites": [["Zn", "2a", 0, 0, 0], ["In", "2b", 0, 0, 0.5], ["Ga", "2c", 0, 0.5, 0.25], ["Te", "8g", 0.227, 0.2507, 0.8619]], "relaxed_in": "r²SCAN+rVV10", "starting_structure": "a calculated one from the Open Quantum Materials Database"}, "ground_state": {"method": "r²SCAN+rVV10", "program": "dft", "energy_above_hull_meV_per_atom": 4, "band_gap_eV": 1.48, "band_gap_with_spin_orbit_eV": 1.21, "magnetic_order": "none"}, "notes_on_the_results": {"notes": ["With 2% less and more volume (steps of 0.02 in ln V), and the shape and atoms relaxed, the pressure changes by +0.70 and −0.64 GPa, which is a bulk modulus of 33.6 GPa. Each 1% of volume changes a by 0.38% and c by 0.24%.", "The r²SCAN+rVV10 gap changes by −64 meV when squeezed and by −26 meV when stretched. Those make no single slope, as the bottom of the conduction bands moves to another k-point when stretched. The squeezed side alone gives a dE/d ln V of 3.21 eV and the stretched side −1.28, and neither counts as a result.", "The least direct gap changes by +40 meV when squeezed and by −46 meV when stretched, so its dE/d ln V is −2.16 eV and its dE/dP is 64.3 meV per GPa."]}, "run_times": {"this_property": ["r²SCAN+rVV10 relaxation in a fixed cell, 5 runs (7 atoms, 200 k-points): from 7 s (1 step) to 13 s (3 steps) on 16 vCPUs (AMD EPYC), summing to 52 s.", "r²SCAN+rVV10 single point with band energies, 3 runs (7 atoms): from 17 s (4×4×4 k-mesh, bands at 37 k-points) to 18 s (4×4×4 k-mesh, bands at 44 k-points) on 4 vCPUs (AMD EPYC), summing to 52 s.", "Together these used 17 vCPU-minutes."]}}